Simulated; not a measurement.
{"formula": "Au2AgSn", "space_group": "Pmmn", "property": "Mössbauer parameters", "of": {"nucleus": "119Sn"}, "method": {"name": "r²SCAN", "program": "dft", "known_error": "In our tests its isomer shifts missed 27 measured ones by 0.12 mm/s on average, and its splittings were typically a quarter off, and too large for tin(II)."}, "notes": ["The parameters are for atoms at rest. Velocities are for the γ ray of 23.87 keV. The splitting has the sign of eQVzz, for the excited level's tabulated quadrupole moment Q of −132 mb (Stone, IAEA, INDC(NDS)-0833, 2021).", "The isomer shift is against CaSnO₃ or SnO₂, from the density at the nucleus by a straight line that is fitted to the measured shifts of 27 sites. How well it ranks similar crystals hasn't been tested.", "Spin–orbit coupling is left out, which can move the gradients at and beside Au and Sn. In our tests it moved some heavy elements' by next to nothing, and Bi's in Bi₂Se₃ by over half."], "structure": {"origin_choice": 2, "cell": {"a": 4.912, "b": 6.004, "c": 5.164}, "sites": [["Au", "4e", 0.25, 0.0006, 0.1892], ["Ag", "2a", 0.25, 0.25, 0.6993], ["Sn", "2b", 0.25, 0.75, 0.6871]], "relaxed_in": "r²SCAN", "starting_structure": "a calculated one from the Alexandria database"}, "values": {"sites": {"Sn": {"isomer_shift_mm_per_s": 2.36, "quadrupole_splitting_mm_per_s": 0.44, "Vzz_1e21_V_per_m2": -5.08, "asymmetry": 0.47, "Vzz_axis": "along b (towards a neighbouring Ag)"}}}, "ground_state": {"method": "r²SCAN", "program": "dft", "energy_above_hull_meV_per_atom": 62, "magnetic_order": "none"}, "notes_on_the_results": {"notes": ["By Löwdin's projections, Sn's valence shell holds 1.72 s and 2.98 p electrons, of which the p orbital along the axis of Vzz holds 1.03 electrons, and the two across it 0.98 each on average. These counts move charge from anions to cations, so they compare only between sites with like neighbours, and to about 0.03 electron. In our tests an imbalance of under 0.2 electron followed the gradient poorly. In a few test crystals an s electron was worth about +3.6 mm/s of shift, and a p electron −0.4."]}, "run_times": {"this_property": ["r²SCAN single point with electric field gradients, 2 runs (8 atoms): 14 s (1,260 k-points) and 23 s (2,640 k-points) on 16 vCPUs (AMD EPYC).", "r²SCAN single point (8 atoms, 588 k-points): 39 s on 4 vCPUs (AMD EPYC).", "Together these used 12 vCPU-minutes."]}}